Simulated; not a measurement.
{"series": "Core levels after adsorption of Ru(C6H6)(chd) on hydroxylated amorphous oxides", "what_changes": "the oxide", "about": "These values are gathered from the members' own records, and the series may have further members that aren't given here. A pair of members is compared in the methods that have both. The methods disagree on it if two put it in opposite orders, each by more than any stated margin, and it's otherwise too close to tell if one is within that margin. Signs are counted likewise. A percentage is null where the mean size is within the margin. Agreement between methods doesn't show that they're right.", "quantities": [{"quantity": "Ru 3d5/2 binding energy from the clean face's vacuum level, in eV", "methods_and_checks": ["Plane-wave PAW DFT in VASP 6.6.1, as the difference of total energies with and without a core hole, corrected on a surface for the hole's periodic images. Each functional takes the same structure, which r²SCAN+rVV10 in our DFT code relaxed, mostly from a learned potential's proposal. Each element's binding energies are tied to one measured line, so the functionals' agreement on their size shows little, and it's their changes between members that test them. The runs have a frozen core, and on our test molecules r²SCAN's 2p shifts of Al, Si, P and S were on average 6 to 7% larger than all-electron PySCF's, by up to 0.6 eV, and some metals' were off by as large a share or more. A small shift whose initial- and final-state parts nearly cancel can be off by a larger one. A member with unlike atoms of an element gives the sort that its note names. Unless the quantity names an element, that atom can be of another element from one member to the next, as the one that binds comes first. Outside metals each face has its own zero, its vacuum level, so a change of binding energy between faces includes that of their potentials, and spectra wouldn't show it as it stands. Members can differ in their site and coverage, and their own records have the known errors."], "members": [{"member": "amorphous Al₂O₃ with 7.2 OH per nm²", "note": "3d5/2 of Ru in Ru(C6H6)(chd) (which has no bond to the surface), bonded to 10 C; its sort is unchecked against measurements", "r²SCAN": 284.83, "HSE06": 284.74, "PBEsol": 284.75}, {"member": "amorphous SiO₂ with 4.1 OH per nm²", "note": "3d5/2 of Ru in Ru(C6H6)(chd) (which has no bond to the surface), bonded to 10 C; its sort is unchecked against measurements", "r²SCAN": 285.54, "HSE06": 285.45, "PBEsol": 285.5}], "agreement": {"margin": 0.1, "all methods": {"on_each_member's_sign": {"agree": 2, "disagree": 0}, "on_each_pair's_order": {"agree": 1, "disagree": 0}}, "HSE06 against r²SCAN": {"on_each_member's_sign": {"agree": 2, "disagree": 0}, "on_each_pair's_order": {"agree": 1, "disagree": 0}, "mean_difference": -0.09, "mean_absolute_difference_as_percent_of_the_mean_size": 0.0, "mean_absolute_difference_in_changes_between_members_as_percent_of_their_mean_size": 0.0}, "PBEsol against r²SCAN": {"on_each_member's_sign": {"agree": 2, "disagree": 0}, "on_each_pair's_order": {"agree": 1, "disagree": 0}, "mean_difference": -0.06, "mean_absolute_difference_as_percent_of_the_mean_size": 0.0, "mean_absolute_difference_in_changes_between_members_as_percent_of_their_mean_size": 5.6}}}, {"quantity": "shift from free Ru(C6H6)(chd)'s Ru bonded to 10 C, in eV", "methods_and_checks": ["Plane-wave PAW DFT in VASP 6.6.1, as the difference of total energies with and without a core hole, corrected on a surface for the hole's periodic images. Each functional takes the same structure, which r²SCAN+rVV10 in our DFT code relaxed, mostly from a learned potential's proposal. Each element's binding energies are tied to one measured line, so the functionals' agreement on their size shows little, and it's their changes between members that test them. The runs have a frozen core, and on our test molecules r²SCAN's 2p shifts of Al, Si, P and S were on average 6 to 7% larger than all-electron PySCF's, by up to 0.6 eV, and some metals' were off by as large a share or more. A small shift whose initial- and final-state parts nearly cancel can be off by a larger one. A member with unlike atoms of an element gives the sort that its note names. Unless the quantity names an element, that atom can be of another element from one member to the next, as the one that binds comes first. Outside metals each face has its own zero, its vacuum level, so a change of binding energy between faces includes that of their potentials, and spectra wouldn't show it as it stands. Members can differ in their site and coverage, and their own records have the known errors."], "members": [{"member": "amorphous Al₂O₃ with 7.2 OH per nm²", "note": "3d5/2 of Ru in Ru(C6H6)(chd) (which has no bond to the surface), bonded to 10 C; counted from free Ru(C6H6)(chd)'s Ru bonded to 10 C; its sort is unchecked against measurements", "r²SCAN": -0.52, "HSE06": -0.52, "PBEsol": -0.58}, {"member": "amorphous SiO₂ with 4.1 OH per nm²", "note": "3d5/2 of Ru in Ru(C6H6)(chd) (which has no bond to the surface), bonded to 10 C; counted from free Ru(C6H6)(chd)'s Ru bonded to 10 C; its sort is unchecked against measurements", "r²SCAN": 0.2, "HSE06": 0.19, "PBEsol": 0.16}], "agreement": {"margin": 0.1, "all methods": {"on_each_member's_sign": {"agree": 2, "disagree": 0}, "on_each_pair's_order": {"agree": 1, "disagree": 0}}, "HSE06 against r²SCAN": {"on_each_member's_sign": {"agree": 2, "disagree": 0}, "on_each_pair's_order": {"agree": 1, "disagree": 0}, "mean_difference": -0.005, "mean_absolute_difference_as_percent_of_the_mean_size": 1.4, "mean_absolute_difference_in_changes_between_members_as_percent_of_their_mean_size": 1.4}, "PBEsol against r²SCAN": {"on_each_member's_sign": {"agree": 2, "disagree": 0}, "on_each_pair's_order": {"agree": 1, "disagree": 0}, "mean_difference": -0.05, "mean_absolute_difference_as_percent_of_the_mean_size": 13.9, "mean_absolute_difference_in_changes_between_members_as_percent_of_their_mean_size": 2.8}}}, {"quantity": "C 1s binding energy from the clean face's vacuum level, in eV", "methods_and_checks": ["Plane-wave PAW DFT in VASP 6.6.1, as the difference of total energies with and without a core hole, corrected on a surface for the hole's periodic images. Each functional takes the same structure, which r²SCAN+rVV10 in our DFT code relaxed, mostly from a learned potential's proposal. Each element's binding energies are tied to one measured line, so the functionals' agreement on their size shows little, and it's their changes between members that test them. The runs have a frozen core, and on our test molecules r²SCAN's 2p shifts of Al, Si, P and S were on average 6 to 7% larger than all-electron PySCF's, by up to 0.6 eV, and some metals' were off by as large a share or more. A small shift whose initial- and final-state parts nearly cancel can be off by a larger one. A member with unlike atoms of an element gives the sort that its note names. Unless the quantity names an element, that atom can be of another element from one member to the next, as the one that binds comes first. Outside metals each face has its own zero, its vacuum level, so a change of binding energy between faces includes that of their potentials, and spectra wouldn't show it as it stands. Members can differ in their site and coverage, and their own records have the known errors."], "members": [{"member": "amorphous Al₂O₃ with 7.2 OH per nm²", "note": "1s of C in Ru(C6H6)(chd) (which has no bond to the surface), bonded to H, 2 C and Ru; the mean of 4 at 288.59 and 6 at 289.82 in r²SCAN; its sort is unchecked against measurements", "r²SCAN": 289.33, "HSE06": 289.4, "PBEsol": 289.39}, {"member": "amorphous SiO₂ with 4.1 OH per nm²", "note": "1s of C in Ru(C6H6)(chd) (which has no bond to the surface), bonded to H, 2 C and Ru; the mean of 4 at 289.27 and 6 at 290.15 in r²SCAN; its sort is unchecked against measurements", "r²SCAN": 289.8, "HSE06": 289.84, "PBEsol": 289.9}], "agreement": {"margin": 0.1, "all methods": {"on_each_member's_sign": {"agree": 2, "disagree": 0}, "on_each_pair's_order": {"agree": 1, "disagree": 0}}, "HSE06 against r²SCAN": {"on_each_member's_sign": {"agree": 2, "disagree": 0}, "on_each_pair's_order": {"agree": 1, "disagree": 0}, "mean_difference": 0.055, "mean_absolute_difference_as_percent_of_the_mean_size": 0.0, "mean_absolute_difference_in_changes_between_members_as_percent_of_their_mean_size": 6.4}, "PBEsol against r²SCAN": {"on_each_member's_sign": {"agree": 2, "disagree": 0}, "on_each_pair's_order": {"agree": 1, "disagree": 0}, "mean_difference": 0.08, "mean_absolute_difference_as_percent_of_the_mean_size": 0.0, "mean_absolute_difference_in_changes_between_members_as_percent_of_their_mean_size": 8.5}}}, {"quantity": "shift from free Ru(C6H6)(chd)'s C bonded to H, 2 C and Ru, in eV", "methods_and_checks": ["Plane-wave PAW DFT in VASP 6.6.1, as the difference of total energies with and without a core hole, corrected on a surface for the hole's periodic images. Each functional takes the same structure, which r²SCAN+rVV10 in our DFT code relaxed, mostly from a learned potential's proposal. Each element's binding energies are tied to one measured line, so the functionals' agreement on their size shows little, and it's their changes between members that test them. The runs have a frozen core, and on our test molecules r²SCAN's 2p shifts of Al, Si, P and S were on average 6 to 7% larger than all-electron PySCF's, by up to 0.6 eV, and some metals' were off by as large a share or more. A small shift whose initial- and final-state parts nearly cancel can be off by a larger one. A member with unlike atoms of an element gives the sort that its note names. Unless the quantity names an element, that atom can be of another element from one member to the next, as the one that binds comes first. Outside metals each face has its own zero, its vacuum level, so a change of binding energy between faces includes that of their potentials, and spectra wouldn't show it as it stands. Members can differ in their site and coverage, and their own records have the known errors."], "members": [{"member": "amorphous Al₂O₃ with 7.2 OH per nm²", "note": "1s of C in Ru(C6H6)(chd) (which has no bond to the surface), bonded to H, 2 C and Ru; the mean of 4 at -0.53 and 6 at -0.51 in r²SCAN; counted from free Ru(C6H6)(chd)'s C bonded to H, 2 C and Ru (the one at 289.13 eV in r²SCAN, 1.43, 1.52 and 2.16 Å from its heavy neighbours) and free Ru(C6H6)(chd)'s C bonded to H, 2 C and Ru (the mean of 6 such atoms, at 290.33 eV in r²SCAN, which lie from 290.23 to 290.40); its sort is unchecked against measurements. Of its like atoms that share a line, only the one with the hole gives the shift. They differ in the gas, so a step to another member can include a change of atom.", "r²SCAN": -0.52, "HSE06": -0.52, "PBEsol": -0.59}, {"member": "amorphous SiO₂ with 4.1 OH per nm²", "note": "1s of C in Ru(C6H6)(chd) (which has no bond to the surface), bonded to H, 2 C and Ru; the mean of 4 at 0.14 and 6 at -0.18 in r²SCAN; counted from free Ru(C6H6)(chd)'s C bonded to H, 2 C and Ru (the one at 289.13 eV in r²SCAN, 1.43, 1.52 and 2.16 Å from its heavy neighbours) and free Ru(C6H6)(chd)'s C bonded to H, 2 C and Ru (the mean of 6 such atoms, at 290.33 eV in r²SCAN, which lie from 290.23 to 290.40); its sort is unchecked against measurements. Of its like atoms that share a line, only the one with the hole gives the shift. They differ in the gas, so a step to another member can include a change of atom.", "r²SCAN": -0.05, "HSE06": -0.07, "PBEsol": -0.09}], "agreement": {"margin": 0.1, "all methods": {"on_each_member's_sign": {"agree": 1, "disagree": 0, "too_close_to_tell": 1}, "on_each_pair's_order": {"agree": 1, "disagree": 0}}, "HSE06 against r²SCAN": {"on_each_member's_sign": {"agree": 1, "disagree": 0, "too_close_to_tell": 1}, "on_each_pair's_order": {"agree": 1, "disagree": 0}, "mean_difference": -0.01, "mean_absolute_difference_as_percent_of_the_mean_size": 3.5, "mean_absolute_difference_in_changes_between_members_as_percent_of_their_mean_size": 4.3}, "PBEsol against r²SCAN": {"on_each_member's_sign": {"agree": 1, "disagree": 0, "too_close_to_tell": 1}, "on_each_pair's_order": {"agree": 1, "disagree": 0}, "mean_difference": -0.055, "mean_absolute_difference_as_percent_of_the_mean_size": 19.3, "mean_absolute_difference_in_changes_between_members_as_percent_of_their_mean_size": 6.4}}}, {"quantity": "shift from free Ru(C6H6)(chd)'s C bonded to 2 H and 2 C, in eV", "methods_and_checks": ["Plane-wave PAW DFT in VASP 6.6.1, as the difference of total energies with and without a core hole, corrected on a surface for the hole's periodic images. Each functional takes the same structure, which r²SCAN+rVV10 in our DFT code relaxed, mostly from a learned potential's proposal. Each element's binding energies are tied to one measured line, so the functionals' agreement on their size shows little, and it's their changes between members that test them. The runs have a frozen core, and on our test molecules r²SCAN's 2p shifts of Al, Si, P and S were on average 6 to 7% larger than all-electron PySCF's, by up to 0.6 eV, and some metals' were off by as large a share or more. A small shift whose initial- and final-state parts nearly cancel can be off by a larger one. A member with unlike atoms of an element gives the sort that its note names. Unless the quantity names an element, that atom can be of another element from one member to the next, as the one that binds comes first. Outside metals each face has its own zero, its vacuum level, so a change of binding energy between faces includes that of their potentials, and spectra wouldn't show it as it stands. Members can differ in their site and coverage, and their own records have the known errors."], "members": [{"member": "amorphous Al₂O₃ with 7.2 OH per nm²", "note": "1s of C in Ru(C6H6)(chd) (which has no bond to the surface), bonded to 2 H and 2 C; counted from free Ru(C6H6)(chd)'s C bonded to 2 H and 2 C; its sort is unchecked against measurements", "r²SCAN": -0.45, "HSE06": -0.43, "PBEsol": -0.52}, {"member": "amorphous SiO₂ with 4.1 OH per nm²", "note": "1s of C in Ru(C6H6)(chd) (which has no bond to the surface), bonded to 2 H and 2 C; counted from free Ru(C6H6)(chd)'s C bonded to 2 H and 2 C; its sort is unchecked against measurements", "r²SCAN": 0.01, "HSE06": 0.0, "PBEsol": -0.02}], "agreement": {"margin": 0.1, "all methods": {"on_each_member's_sign": {"agree": 1, "disagree": 0, "too_close_to_tell": 1}, "on_each_pair's_order": {"agree": 1, "disagree": 0}}, "HSE06 against r²SCAN": {"on_each_member's_sign": {"agree": 1, "disagree": 0, "too_close_to_tell": 1}, "on_each_pair's_order": {"agree": 1, "disagree": 0}, "mean_difference": 0.005, "mean_absolute_difference_as_percent_of_the_mean_size": 6.5, "mean_absolute_difference_in_changes_between_members_as_percent_of_their_mean_size": 6.5}, "PBEsol against r²SCAN": {"on_each_member's_sign": {"agree": 1, "disagree": 0, "too_close_to_tell": 1}, "on_each_pair's_order": {"agree": 1, "disagree": 0}, "mean_difference": -0.05, "mean_absolute_difference_as_percent_of_the_mean_size": 21.7, "mean_absolute_difference_in_changes_between_members_as_percent_of_their_mean_size": 8.7}}}]}